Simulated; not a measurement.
{"formula": "AgGaSe2", "space_group": "I-42d", "property": "point defect", "of": {"defect": "interstitial Ga"}, "method": {"name": "HSE06 supercell at one k-point, with the atoms held where r²SCAN+rVV10 left them after a search in PBEsol, and corrected for its size", "program": "VASP 6.6.1, with our DFT code for the band gap and the permittivities, and pydefect 0.10.1 for the correction"}, "notes": ["Charges from +3 to +1 were calculated, in a supercell of 48 atoms whose images lie 10.9 Å apart. There, at one mean-value k-point, away from Γ, VASP relaxed nine defect structures with PBEsol, and then, with r²SCAN+rVV10, the best at each charge that the defect held. A relaxation stops, often at its first step in the second functional, once it is predicted to gain under 4 meV more in the first or 8 meV in the second, and that gain is counted. One that runs out of steps may have up to 50 meV left. The size correction (after Kumagai and Oba) uses a static permittivity of 10.4.", "Each charge's spin was chosen at a k-point that splits degenerate levels, and in PBEsol unless another came close there, so a higher one may be the true one. Only its likeliest places were calculated, so a lower one may have been missed. Only the nearest neighbours are listed, so longer bonds may be left out.", "The remaining notes are on the crystal's structure and ground state.", "r²SCAN+rVV10 puts Cu's and Ag's filled d levels too high, so such a compound's gap is typically 0.6 to 1.1 eV too narrow, and can close."], "caution": "Some of these results are doubtful; see the notes after them.", "structure": {"cell": {"a": 5.989, "c": 10.916}, "sites": [["Ag", "4a", 0, 0, 0], ["Ga", "4b", 0, 0, 0.5], ["Se", "8d", 0.2813, 0.25, 0.125]], "relaxed_in": "r²SCAN+rVV10", "starting_structure": "a calculated one from the Open Quantum Materials Database"}, "values": {"host_band_gap_eV": 1.44, "stable_charges": [3, 2, 1, 0], "further_charges_may_be_stable": true, "transition_levels": [{"charges": "+3/+2", "above_valence_band_eV": 0.32, "below_conduction_band_eV": 1.12}, {"charges": "+2/+1", "above_valence_band_eV": 0.34, "below_conduction_band_eV": 1.1}, {"charges": "+1/0", "above_valence_band_eV": 1.42, "below_conduction_band_eV": 0.01, "kind": "shallow donor"}]}, "ground_state": {"method": "r²SCAN+rVV10", "program": "our DFT code", "energy_above_hull_meV_per_atom": 0, "magnetic_order": "none"}, "notes_on_the_results": {"notes": ["VASP then ran HSE06 on three of the defect's structures and on the perfect cell, with the atoms held. Those are the states that were stable in r²SCAN or might become so, and the hybrid hasn't tested any other charge. The valence-band top is the perfect cell's highest level, moved by r²SCAN's step from its k-point to the true top, and the gap of 1.4 eV is HSE06's by our DFT code.", "As the Fermi level rises through the gap, the defect's charge goes from +3 to +2, then +1, then 0. (+3/+2) lies 0.32 eV above the valence-band top and 1.12 eV below the conduction-band bottom. (+2/+1) lies 0.34 eV above the valence-band top and 1.10 eV below the conduction-band bottom. (+1/0) is shallow: no supercell had that charge, and a hydrogen-like model with a calculated band mass of 0.12 free-electron masses binds it by roughly 0.015 eV. No negative state was found to be stable in the gap.", "Counting from the valence-band top, the study from r²SCAN+rVV10's energies, in the same gap, has (+3/+2) at 0.20 eV; (+2/+1) at 0.26 eV; (+1/0) shallow, about 0.015 eV from the conduction-band bottom by a hydrogen-like model.", "At a charge of +3, it has 4 Se at 2.45 to 2.63 Å and 2 Ag at 2.56 to 2.88 Å. At a charge of +2, with one unpaired electron and 32% of the atoms' spin on one Ga, it has 4 Se at 2.57 to 2.71 Å and 3 Ag at 2.66 to 3.02 Å, and one Ag atom has moved 0.8 Å off its site. At a charge of +1, it has 4 Se at 2.61 to 2.96 Å, 3 Ag at 2.66 to 2.95 Å and 1 Ga at 3.17 Å, and one Ag atom has moved 1.0 Å away from it.", "No run was made at a charge of 0, so a deeper state there isn't ruled out. No run was made at a negative charge, since the search stops where PBEsol shows no level of the defect's own for more electrons, so such a state isn't ruled out.", "A shallow level's depth isn't the hybrid's own, since the model takes its mass and permittivity from the study in r²SCAN. The charge +2 is stable by only 0.01 eV, which is within this method's error, so it may not be stable at all.", "The remaining notes are on the crystal's structure and ground state.", "The crystal's relaxation began in space group Cc with 8 atoms in the primitive cell, and ended within 0.03 Å of the higher symmetry of space group I-42d.", "An estimate puts this formula's other structure higher. It rests on a stored DFT result in our DFT code's r²SCAN+rVV10."], "on_the_method": {"known_error": "This sort of defect wasn't checked systematically, but donors' levels deeper than 0.1 eV were 0.3 eV from measured ones on average, and anion vacancies' 0.5 eV."}}, "run_times": {"this_property": ["Our DFT code, r²SCAN single point, 2 runs (8 atoms): 10 s (60 k-points) and 26 s (200 k-points) on 4 vCPUs (AMD EPYC).", "Our DFT code, r²SCAN single point with band energies (8 atoms, 120 k-points, bands at 172 k-points): 15 s on 16 vCPUs (AMD EPYC).", "Our DFT code, r²SCAN single point with band energies, 2 runs (8 atoms): 17 s (5×5×5 k-mesh, bands at 4 k-points) and 19 s (120 k-points, bands at 5 k-points) on 4 vCPUs (AMD EPYC).", "Our DFT code, HSE06 single point with band energies (8 atoms, 75 k-points, bands at 3 k-points): 1.8 min on 16 vCPUs (AMD EPYC).", "Our DFT code, r²SCAN DFPT Γ-point phonons, permittivity and Born charges with their ground state (8 atoms, 120 k-points, further k-points of its own for the field's response): 1.8 min on 16 vCPUs (AMD EPYC).", "pydefect, finite-size charge corrections, 15 runs: 2 to 3 s each on 4 vCPUs, summing to 34 s.", "Its runs, timed or not, include those on the perfect crystal, and the semilocal search for the defect's structures."]}}